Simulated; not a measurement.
{"formula": "SrFeF5", "space_group": "Immm", "property": "relaxed structure and formation energy", "method": {"name": "r²SCAN+U (U = 2.5 eV on Fe)", "program": "dft", "known_error": "On oxides and halides with a U in our tests, it missed measured formation enthalpies by 0.03 eV per atom and volumes by 1% on average. Its competing phases and elements may have used any of our builds. Put on one zero, their energies agreed within 0.13 meV per atom in nine of ten, but about one magnetic run in fifty ended in another state."}, "notes": ["The hull is built from a list of measured and predicted phases of these elements, in the same method. Most of those were relaxed by a learned potential and then loosely by DFT, which in a few left the potential's cell as it was.", "The energies of the metals with a U, and of O₂, F₂ and Cl₂, each have a shift that is fitted to measured formation enthalpies.", "In our tests on fluorides of Cr and Co, the method favoured the metal's higher valence by about 0.2 eV per metal atom, which bears on the energy above the hull.", "A label such as F1 counts that element's sites, in the structure's order.", "The formation energy is relative to fcc Sr (ferromagnetic in r²SCAN, unlike the real metal; the moments lower that metal by about 8 meV per Sr atom), Fe's fitted energy and F₂'s fitted energy.", "Its gap is called direct or indirect in the zone of the magnetic cell, which is twice as large as the crystal's primitive cell and folds its bands.", "In our tests on five chlorides and bromides, the gap in r²SCAN with a U was up to 1.5 eV too narrow. We have tested no fluoride, whose gap may be several eV too narrow.", "r²SCAN+U can choose the wrong magnetic order, or give one to a crystal that really has none."], "values": {"formation_energy_eV_per_atom": -3.304, "energy_above_hull_meV_per_atom": 45, "band_gap_eV": 3.68, "gap_is_direct": true, "least_direct_gap_eV": 3.68, "density_g_per_cm3": 3.45, "volume_Å3_per_atom": 16.37, "magnetic_order": "antiferromagnetic", "kind_of_order_is_decided_in_this_method": true, "net_moment_μB_per_formula_unit": 0.0, "dimensions_of_bonding": 3, "is_polar": false, "nearest_neighbours_Å": {"Fe–F": 1.89, "Sr–F": 2.37}, "neighbours": {"Sr": "6 F (2 at 2.37 and 4 at 2.45 Å) [SrF₆ octahedron, angles 72 to 108°]", "Fe": "6 F (2 at 1.89, 2 at 1.95 and 2 at 1.99 Å) [FeF₆ octahedron]", "F1": "2 Fe at 1.99 Å (180° apart)", "F2": "1 Fe at 1.95 Å and 2 Sr at 2.45 Å", "F3": "1 Fe at 1.89 Å and 1 Sr at 2.37 Å"}, "shortest_distances_of_other_pairs_Å": {"Sr–Fe": 3.93, "Sr–Sr": 3.98, "Fe–Fe": 3.98}, "lowest_mixture_of_other_formulas": [{"formula": "Sr2FeF7", "space_group": "P2_1/c", "share_of_atoms": 0.714, "formation_energy_eV_per_atom": -3.611, "structure_is_by_analogy": true}, {"formula": "FeF3", "space_group": "R-3c", "share_of_atoms": 0.286, "formation_energy_eV_per_atom": -2.638, "structure_is_from": "the Materials Project"}], "energy_above_that_mixture_meV_per_atom": 29}, "measured": ["Measured on SrFeF5 (P21/c): volume 13.46 Å³/atom (diffraction)."], "structure": {"cell": {"a": 3.977, "b": 6.771, "c": 8.512}, "sites": [["Sr", "2a", 0, 0, 0], ["Fe", "2c", 0.5, 0.5, 0], ["F", "2d", 0.5, 0, 0.5], ["F", "4h", 0, 0.2882, 0.5], ["F", "4i", 0, 0, 0.2782]], "relaxed_in": "r²SCAN+U (U = 2.5 eV on Fe)", "before_relaxation": {"source": "a calculated one from the Open Quantum Materials Database", "space_group": "C2/m", "cell": {"a": 8.263, "b": 3.905, "c": 5.613, "beta": 110.83}, "sites": [["Sr", "2a", 0, 0, 0], ["Fe", "2d", 0, 0.5, 0.5], ["F", "2c", 0, 0, 0.5], ["F", "4i", 0.3238, 0, 0.1665], ["F", "4i", 0.3563, 0, 0.7013]]}}, "notes_on_the_results": {"notes": ["DFT reaches this structure both by itself and after a learned potential has taken the relaxation's first steps. No distortion of lower symmetry was looked for, except any that an order of spins or orbitals brings, so the crystal may be unstable against one.", "The crystal's relaxation began in space group C2/m with 7 atoms in the primitive cell, and ended within 0.03 Å of the higher symmetry of space group Immm.", "Through its 6 F, Sr shares edges with 2 Sr, and corners with 6 Fe. Through its 6 F, Fe shares corners with 6 Sr and 2 Fe (Fe–F–Fe 180°).", "The crystal lies 45 meV per atom above another structure of this formula, a measured one (COD 1525539) in space group P2_1/c. That structure has a formation energy of −3.349 eV per atom and 13.4 Å³ per atom, and is listed with 56 atoms in its primitive cell. On its own mesh of k-points, that structure's gap is 4.0 eV in r²SCAN+U (a full calculation may find another magnetic order, and a gap that differs by about 1 eV).", "Occupations of the d shells' natural orbitals, out of 1 for each spin, with U = 2.5 eV on Fe: Fe, majority 0.99 × 5 and minority 0.22, 0.18, 0.09 × 2, 0.06."]}, "run_times": {"relaxation_and_ground_state": ["The learned potential PET-OMat, first guess at the structure, which DFT may not use (7 atoms): 10 s on 4 vCPUs (AMD EPYC).", "r²SCAN+U single point, 14 runs (spin-polarised): from 4 s (7 atoms, 72 k-points, light settings) to 13 s (7 atoms, 240 k-points, light settings) on 4 vCPUs, summing to 1.7 min.", "r²SCAN+U single point, 3 runs (14 atoms, 120 k-points, spin-polarised, light settings): 8 to 26 s each on 16 vCPUs, summing to 42 s.", "r²SCAN+U relaxation, 5 runs (spin-polarised): from 9 s (14 atoms, 48 k-points, 2 steps) to 38 s (14 atoms, 225 k-points, 2 steps) on 16 vCPUs, summing to 88 s.", "r²SCAN+U relaxation, 2 runs (7 atoms, spin-polarised): 5 s (45 k-points, 2 steps) and 16 s (72 k-points, 15 steps) on 4 vCPUs (AMD EPYC).", "r²SCAN+U single point (7 atoms, 45 k-points, light settings): 3 s on 4 vCPUs (AMD EPYC).", "r²SCAN+U single point with band energies, 3 runs (14 atoms, 225 k-points, spin-polarised): from 35 s (bands at 120 k-points) to 38 s (bands at 181 k-points) on 16 vCPUs (Intel Xeon), summing to 1.8 min.", "Together these used 73 vCPU-minutes."]}}